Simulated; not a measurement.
{"series": "Ions by the loss of F from GeF(OH)ₙ, in the gas", "what_changes": "the number of OH ligands, n", "about": "These values are gathered from the members' own records, and the series may have further members that aren't given here. A pair of members is compared in the methods that have both. The methods disagree on it if two put it in opposite orders, each by more than any stated margin, and it's otherwise too close to tell if one is within that margin. Signs are counted likewise. A percentage is null where the mean size is within the margin. Agreement between methods doesn't show that they're right.", "quantities": [{"quantity": "the threshold at 0 K of dissociative attachment, with the electron on what is lost, in eV", "methods_and_checks": ["A threshold is the least energy that an electron has to bring for the parts at rest, with no barrier or resonance calculated, and a negative one means that the step gives out energy. Single points in PySCF, in a triple-zeta basis with diffuse functions (quadruple zeta for CCSD(T)), on ωB97X-D3(BJ) structures, with a shared spin–orbit shift and, unless the value is vertical, zero-point energy. A member may never have been made. Each ion has the lowest form that any start reached. Other isomers weren't searched for, and may lie lower. Thresholds of attachment aren't checked against measurements."], "members": [{"member": "e⁻ + GeF → Ge + F⁻", "note": "One determinant may give only part of the spin–orbit lowering of the free Ge, so thresholds that produce it may be too high.", "ωB97M-V": 1.94, "PBE0-D3(BJ)": 1.96, "r²SCAN-D4": 2.04, "B2GP-PLYP-D3(BJ)": 1.91, "CCSD(T)": 1.89}, {"member": "e⁻ + GeF(OH) → Ge(OH) + F⁻", "ωB97M-V": 2.34, "PBE0-D3(BJ)": 2.31, "r²SCAN-D4": 2.37, "B2GP-PLYP-D3(BJ)": 2.3, "CCSD(T)": 2.34}, {"member": "e⁻ + GeF(OH)2 → Ge(OH)2 + F⁻", "ωB97M-V": -0.3, "PBE0-D3(BJ)": -0.11, "r²SCAN-D4": 0.01, "B2GP-PLYP-D3(BJ)": -0.26, "CCSD(T)": -0.24}, {"member": "e⁻ + GeF(OH)3 → Ge(OH)3 + F⁻", "ωB97M-V": 2.1, "PBE0-D3(BJ)": 2.07, "r²SCAN-D4": 2.05, "B2GP-PLYP-D3(BJ)": 2.12, "CCSD(T)": 2.27}], "agreement": {"margin": 0.05, "all methods": {"on_each_member's_sign": {"agree": 3, "disagree": 0, "too_close_to_tell": 1}, "on_each_pair's_order": {"agree": 5, "disagree": 0, "too_close_to_tell": 1}}, "PBE0-D3(BJ) against ωB97M-V": {"on_each_member's_sign": {"agree": 4, "disagree": 0}, "on_each_pair's_order": {"agree": 6, "disagree": 0}, "mean_difference": 0.0375, "mean_absolute_difference_as_percent_of_the_mean_size": 4.0, "mean_absolute_difference_in_changes_between_members_as_percent_of_their_mean_size": 8.8}, "r²SCAN-D4 against ωB97M-V": {"on_each_member's_sign": {"agree": 3, "disagree": 0, "too_close_to_tell": 1}, "on_each_pair's_order": {"agree": 5, "disagree": 0, "too_close_to_tell": 1}, "mean_difference": 0.0975, "mean_absolute_difference_as_percent_of_the_mean_size": 7.3, "mean_absolute_difference_in_changes_between_members_as_percent_of_their_mean_size": 14.2}, "B2GP-PLYP-D3(BJ) against ωB97M-V": {"on_each_member's_sign": {"agree": 4, "disagree": 0}, "on_each_pair's_order": {"agree": 6, "disagree": 0}, "mean_difference": -0.0025, "mean_absolute_difference_as_percent_of_the_mean_size": 1.9, "mean_absolute_difference_in_changes_between_members_as_percent_of_their_mean_size": 3.6}, "CCSD(T) against ωB97M-V": {"on_each_member's_sign": {"agree": 4, "disagree": 0}, "on_each_pair's_order": {"agree": 6, "disagree": 0}, "mean_difference": 0.045, "mean_absolute_difference_as_percent_of_the_mean_size": 4.2, "mean_absolute_difference_in_changes_between_members_as_percent_of_their_mean_size": 8.9}}}, {"quantity": "the threshold at 0 K of dissociative ionisation, in eV", "methods_and_checks": ["A threshold is the least energy that an electron has to bring for the parts at rest, with no barrier or resonance calculated, and a negative one means that the step gives out energy. Single points in PySCF, in a triple-zeta basis with diffuse functions (quadruple zeta for CCSD(T)), on ωB97X-D3(BJ) structures, with a shared spin–orbit shift and, unless the value is vertical, zero-point energy. A member may never have been made. Each ion has the lowest form that any start reached. Other isomers weren't searched for, and may lie lower. The check that follows covers only the members that are marked as within it. On 16 measured thresholds of dissociative ionisation (of halomethanes, three hydrides and three carbonyls), ωB97M-V is off by a mean of 0.25 eV (2.1%), which passes the limit of 3% that was set beforehand, as do its trends."], "members": [{"member": "e⁻ + GeF → Ge⁺ + F + 2 e⁻", "ωB97M-V": 12.93, "PBE0-D3(BJ)": 13.0, "r²SCAN-D4": 13.28, "B2GP-PLYP-D3(BJ)": 12.98, "CCSD(T)": 13.03}, {"member": "e⁻ + GeF(OH) → Ge(OH)⁺ + F + 2 e⁻", "ωB97M-V": 12.45, "PBE0-D3(BJ)": 12.44, "r²SCAN-D4": 12.63, "B2GP-PLYP-D3(BJ)": 12.47, "CCSD(T)": 12.56}, {"member": "e⁻ + GeF(OH)2 → Ge(OH)2⁺ + F + 2 e⁻", "ωB97M-V": 12.76, "PBE0-D3(BJ)": 12.69, "r²SCAN-D4": 12.81, "B2GP-PLYP-D3(BJ)": 12.78, "CCSD(T)": 12.88}, {"member": "e⁻ + GeF(OH)3 → Ge(OH)3⁺ + F + 2 e⁻", "ωB97M-V": 13.12, "PBE0-D3(BJ)": 13.0, "r²SCAN-D4": 13.14, "B2GP-PLYP-D3(BJ)": 13.12, "CCSD(T)": 13.23}], "agreement": {"margin": 0.05, "all methods": {"on_each_member's_sign": {"agree": 4, "disagree": 0}, "on_each_pair's_order": {"agree": 5, "disagree": 1}}, "PBE0-D3(BJ) against ωB97M-V": {"on_each_member's_sign": {"agree": 4, "disagree": 0}, "on_each_pair's_order": {"agree": 5, "disagree": 0, "too_close_to_tell": 1}, "mean_difference": -0.0325, "mean_absolute_difference_as_percent_of_the_mean_size": 0.5, "mean_absolute_difference_in_changes_between_members_as_percent_of_their_mean_size": 28.9}, "r²SCAN-D4 against ωB97M-V": {"on_each_member's_sign": {"agree": 4, "disagree": 0}, "on_each_pair's_order": {"agree": 5, "disagree": 1}, "mean_difference": 0.15, "mean_absolute_difference_as_percent_of_the_mean_size": 1.2, "mean_absolute_difference_in_changes_between_members_as_percent_of_their_mean_size": 51.4}, "B2GP-PLYP-D3(BJ) against ωB97M-V": {"on_each_member's_sign": {"agree": 4, "disagree": 0}, "on_each_pair's_order": {"agree": 6, "disagree": 0}, "mean_difference": 0.0225, "mean_absolute_difference_as_percent_of_the_mean_size": 0.2, "mean_absolute_difference_in_changes_between_members_as_percent_of_their_mean_size": 6.9}, "CCSD(T) against ωB97M-V": {"on_each_member's_sign": {"agree": 4, "disagree": 0}, "on_each_pair's_order": {"agree": 6, "disagree": 0}, "mean_difference": 0.11, "mean_absolute_difference_as_percent_of_the_mean_size": 0.9, "mean_absolute_difference_in_changes_between_members_as_percent_of_their_mean_size": 2.8}}}, {"quantity": "the threshold at 0 K of dissociative attachment, with the electron on what remains, in eV", "methods_and_checks": ["A threshold is the least energy that an electron has to bring for the parts at rest, with no barrier or resonance calculated, and a negative one means that the step gives out energy. Single points in PySCF, in a triple-zeta basis with diffuse functions (quadruple zeta for CCSD(T)), on ωB97X-D3(BJ) structures, with a shared spin–orbit shift and, unless the value is vertical, zero-point energy. A member may never have been made. Each ion has the lowest form that any start reached. Other isomers weren't searched for, and may lie lower. Thresholds of attachment aren't checked against measurements."], "members": [{"member": "e⁻ + GeF → Ge⁻ + F", "ωB97M-V": 4.12, "PBE0-D3(BJ)": 3.86, "r²SCAN-D4": 3.89, "B2GP-PLYP-D3(BJ)": 4.1, "CCSD(T)": 3.96}, {"member": "e⁻ + GeF(OH) → Ge(OH)⁻ + F", "ωB97M-V": 5.14, "PBE0-D3(BJ)": 4.86, "r²SCAN-D4": 4.92, "B2GP-PLYP-D3(BJ)": 5.11, "CCSD(T)": 5.08}, {"member": "e⁻ + GeF(OH)2 → Ge(OH)2⁻ + F", "ωB97M-V": 3.0, "PBE0-D3(BJ)": 2.97, "r²SCAN-D4": 3.12, "B2GP-PLYP-D3(BJ)": 3.06, "CCSD(T)": 3.05}, {"member": "e⁻ + GeF(OH)3 → Ge(OH)3⁻ + F", "ωB97M-V": 2.89, "PBE0-D3(BJ)": 2.92, "r²SCAN-D4": 3.0, "B2GP-PLYP-D3(BJ)": 3.01, "CCSD(T)": 3.09}], "agreement": {"margin": 0.05, "all methods": {"on_each_member's_sign": {"agree": 4, "disagree": 0}, "on_each_pair's_order": {"agree": 5, "disagree": 0, "too_close_to_tell": 1}}, "PBE0-D3(BJ) against ωB97M-V": {"on_each_member's_sign": {"agree": 4, "disagree": 0}, "on_each_pair's_order": {"agree": 5, "disagree": 0, "too_close_to_tell": 1}, "mean_difference": -0.135, "mean_absolute_difference_as_percent_of_the_mean_size": 4.0, "mean_absolute_difference_in_changes_between_members_as_percent_of_their_mean_size": 14.7}, "r²SCAN-D4 against ωB97M-V": {"on_each_member's_sign": {"agree": 4, "disagree": 0}, "on_each_pair's_order": {"agree": 6, "disagree": 0}, "mean_difference": -0.055, "mean_absolute_difference_as_percent_of_the_mean_size": 4.5, "mean_absolute_difference_in_changes_between_members_as_percent_of_their_mean_size": 17.5}, "B2GP-PLYP-D3(BJ) against ωB97M-V": {"on_each_member's_sign": {"agree": 4, "disagree": 0}, "on_each_pair's_order": {"agree": 5, "disagree": 0, "too_close_to_tell": 1}, "mean_difference": 0.0325, "mean_absolute_difference_as_percent_of_the_mean_size": 1.5, "mean_absolute_difference_in_changes_between_members_as_percent_of_their_mean_size": 6.7}, "CCSD(T) against ωB97M-V": {"on_each_member's_sign": {"agree": 4, "disagree": 0}, "on_each_pair's_order": {"agree": 5, "disagree": 0, "too_close_to_tell": 1}, "mean_difference": 0.0075, "mean_absolute_difference_as_percent_of_the_mean_size": 3.1, "mean_absolute_difference_in_changes_between_members_as_percent_of_their_mean_size": 15.1}}}]}